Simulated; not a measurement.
{"formula": "Y4CoRu", "space_group": "C2/c", "property": "magnetic ground state among collinear orders", "method": {"name": "r²SCAN", "program": "dft", "known_error": "On metals of V to Ni other than oxides and halides in our tests, it told rightly whether a magnet has a net moment or is an antiferromagnet in 82 of 96, made strong magnets' net moments 14% too large on average, and gave moments to 13 of 22 that have no magnetic order. Its competing phases and elements may have used any of our builds. Put on one zero, their energies agreed within 0.13 meV per atom in nine of ten, but about one magnetic run in fifty ended in another state."}, "notes": ["The moments are spins alone, and a site's is that within a sphere whose radius is about 0.4 of its atom's shortest bond.", "A label such as Y1 counts that element's sites, in the structure's order.", "The polarisation is averaged over about 0.1 eV.", "Moments that are too large can reverse the polarisation's sign, as they do in iron.", "r²SCAN puts the magnetic metals Cr, Fe and Co too low in energy beside many of their compounds, so one that has been made can seem unstable, most of all where that element is among its competing phases.", "In our tests r²SCAN made most magnetic metals' net moments too large, a few by over half. A weak moment can be several times too large, and even a large one may not be real."], "caution": "Some of these results are doubtful; see the notes after them.", "values": {"magnetic_order": "ferrimagnetic", "kind_of_order_is_decided_in_this_method": false, "net_moment_μB_per_formula_unit": 0.12, "magnetisation_T": 0.009, "site_moments_μB": {"Y1": 0.12, "Y2": 0.09, "Co": -1.06, "Ru": 0.07}, "spin_polarisation_at_fermi_level_percent": 3, "list_of_orders": [{"order": "parallel spins on Co", "energy_meV_per_magnetic_atom": 0}, {"order": "spins opposed in none of the Co–Co pairs at 3.14 Å, all at 7.36 Å and half at 7.42 Å", "energy_meV_per_magnetic_atom": 3.6}, {"order": "spins opposed in none of the Co–Co pairs at 3.14 Å, none at 7.36 Å and all at 7.42 Å", "energy_meV_per_magnetic_atom": 5.6}, {"order": "spins opposed in all of the Co–Co pairs at 3.14 Å, none at 7.36 Å and all at 7.42 Å", "energy_meV_per_magnetic_atom": 37}]}, "structure": {"cell": {"a": 8.916, "b": 12.958, "c": 6.284, "beta": 125.38}, "sites": [["Y", "8f", 0.1322, 0.1779, 0.0995], ["Y", "8f", 0.1983, 0.4389, 0.2639], ["Co", "4e", 0, 0.0013, 0.25], ["Ru", "4e", 0, 0.6353, 0.25]], "relaxed_in": "r²SCAN", "starting_structure": "a calculated one from the Alexandria database"}, "ground_state": {"method": "r²SCAN", "program": "dft", "energy_above_hull_meV_per_atom": 72}, "notes_on_the_results": {"notes": ["By their coarse meshes of k-points, the list's energies can be several meV off.", "The magnetic order is undecided, since the lowest states are too close to rank with confidence. The values are for one of them. The sites' moments are largely cancelled by an opposed spin that is spread over the other atoms and between them.", "This is the lowest state found from 11 collinear starts. The list's distances and energies, per Co, are from rougher runs with fewer k-points, on the structure relaxed from parallel spins. With the two compared states relaxed and with the full k-points, the best other state whose large spins aren't parallel lies 1.2 meV per Co higher. The list leaves out further states, from +50 up."]}}